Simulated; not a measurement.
{"title": "Selective deposition: binding and first reactions of pyridine on hydroxylated monoclinic ZrO₂(-111), with 4.5 bridging OH per nm²", "notation": "py is pyridine.", "series": [{"series": "Selective deposition: pyridine on each surface", "what_changes": "the surface"}, {"series": "Selective deposition: each inhibitor on hydroxylated monoclinic ZrO₂(-111), with 4.5 bridging OH per nm²", "what_changes": "the inhibitor"}], "method": {"slab": "The slab was cut from the bulk crystal, with 3 trilayers, of which the lowest is held. Water was split on it, at places that were sought with the learned potential PET-MAD and ranked in r²SCAN+rVV10. Its back has the same ending, which is held too. For this record DFT relaxed all but the 45 held atoms of the slab's 126 (Zr₃₆H₁₂O₇₈), in a periodic cell of 11.97 by 12.18 Å at 114° (1.33 nm²) that is 30 Å high.", "dft": "Plane-wave PAW DFT, with a cutoff of 540 eV (around which the plane waves fade out), the Γ point alone, Gaussian smearing of 0.01 eV and a dipole correction. Each gas is one molecule in a box, at the same cutoff. Structures were converged on r²SCAN+rVV10's own forces, to 0.03 eV/Å unless a doubt says otherwise, by our optimiser, in which a learned potential only chooses the next point. Each energy is then a single point with a search for lower electronic states, magnetic ones included. The values in HSE06-D3(BJ), optB88-vdW, rev-vdW-DF2 and ωB97M-V are such single points on r²SCAN+rVV10's structures, and not those methods' own minima or saddles.", "search_for_poses": "Poses of the whole molecule were proposed by the learned potential PET-MAD-S 1.6.0 and another learned potential, from 240 starts and by brief heating. DFT relaxed 6 of the lowest. The bound state is the lowest that stayed whole, of those and of the reactions' own starts, and a lower one may exist.", "search_for_reactions": "None of the sorts of reaction that we search suits this molecule and face, so only its binding was calculated. That doesn't show that it can't react.", "states": "All of these are r²SCAN+rVV10's, unless a key names another method. An atom's number is its place in the cell, and a bonded neighbour is any atom within about 1.3 times the sum of the covalent radii, which at a saddle can be a mere contact. An imaginary wavenumber is from DFT's curvature along a direction that the optimiser's model gave, so its size is a lower limit. A slab's gap and edges are those of the whole thin slab at its k-points, surface states and underside included, so they aren't the material's own. Where a molecule has no bound empty level, its LUMO is a state of its box. The dipole is the whole cell's, and is positive where its positive end is on top. Positions are those of the molecule and the atoms that hold it, with the vacuum along +z."}, "known_errors": ["This method's transition states missed our check against measurements: r²SCAN+rVV10 put 18 of 19, mostly of small molecules on silicon and metals, lower against the gas than experiments do, and was off by 0.38 eV on average (76% of their mean size, or 3.7 decades in a rate at 250 °C), and rev-vdW-DF2 by 0.30 eV (59%). A second check judged r²SCAN+rVV10's mean errors by pass marks that we fixed beforehand. Its measurements are mostly of small molecules, and its desorptions mostly of weakly bound ones, near 200 K. The 55 free-energy barriers to desorption from metals were 22% off, mostly too high, which passes, but is no better than guessing one value for all (rev-vdW-DF2 was 30% off, mostly too low, and misses). Without Au and Ag r²SCAN+rVV10's error is 32%, which would miss. The 31 on bare oxides and graphite were 18% off, which passes (rev-vdW-DF2 was 29% off, and misses). The 20 prefactors of desorption were 1.5 decades off, mostly too high, which only just passes, but is no better than guessing one value for all. The 16 free-energy barriers to a first reaction on metals were 26% off, mostly too low, which misses (rev-vdW-DF2 was 26% off, mostly too low, and misses). The 14 free-energy barriers to a layer's decomposition on metals were 51% off, mostly too high, which misses, and is no better than guessing one value for all (rev-vdW-DF2 was 50% off, and misses). The worst was four times too high, in a perfect layer that left its fragments no free site, and 3 more layers gave no value. The 10 chances that a precursor reacts at a collision were 4.2 decades off, too high in 8, which misses, and is no better than guessing one value for all (rev-vdW-DF2 was 4.0 decades off, too high in 8, and misses). About half of those references are our estimates from the dose that saturates a face, whereas the calculation is for its best site. The 12 chances that H₂ or CH₄ reacts at a collision with a metal were 1.6 decades off, too high in 12, which passes (rev-vdW-DF2 was 1.0 decades off, too high in 10, and passes). The 43 full layers' densities were 27% off, which misses. On metals the outcome was right for 42 of 43 molecules that react on heating, and 18 of 27 that leave whole, which misses. Another 5 of its slowest cases hadn't ended. No rate was checked for a precursor of Mo, Ru or Hf, on a native oxide, or for any precursor on a layer.", "In r²SCAN+rVV10, 39 bound states moved by 0.02 eV on average (1% of the binding), and by 0.2 eV at most. The tops of 34 fastest reactions moved by 0.11 eV (11% of the barrier): four were lower by 0.1 to 0.5 eV, and three were higher, the worst by 0.8 and 1.2 eV. Once a slower reaction's top fell by 0.5 eV, which made it the fastest. Both searches share their potentials and their rules for sites, so they can miss the same path.", "Outside the rates, energies are electronic ones, extrapolated to no smearing, with no zero-point, thermal or entropy terms and no spin–orbit coupling. They hold for this slab and coverage, and the slab's size wasn't varied for this case.", "The face is one ideal slab, without steps, defects or impurities other than any that its description names, and it carries one such molecule in each cell.", "These are calculated steps on ideal slabs, and no forecast of whether or where a film grows, even where the methods agree. A rule that we built on such steps called 22 of 50 published cases of selective deposition rightly (44%), where always saying “no selectivity” gets 25."], "doubts": ["Some of these results are doubtful; see the notes after them."], "binding": {"value": {"quantity": "adsorption energy, which is negative where it binds. With its sign turned it's the barrier to desorption, if none lies in the way of adsorption", "eV": {"r²SCAN+rVV10": -1.25, "HSE06-D3(BJ)": -1.36, "optB88-vdW": -1.25, "rev-vdW-DF2": -1.13, "ωB97M-V": -1.25}, "agreement": "The slab's 5 methods with dispersion agree on the sign, and span 0.23 eV, or 18% of r²SCAN+rVV10's value."}, "relaxed_poses_above_the_lowest_in_r²SCAN+rVV10_eV": "0.00, 0.06, 0.06, 0.34, 0.37, 0.42. These are the relaxations' own energies, before any search for a lower magnetic state.", "held_by": "1 bond between its N and the face's Zr", "shortest_distances_Å": {"its N to the face's Zr": 2.48}, "states": {"the surface alone": {"bonded_neighbours_Å": {"Zr103": "O82 2.07, O86 2.14, O107 2.17, O114 2.19, O117 2.22, O111 2.27, O119 2.36"}, "bader_charges_e": {"Zr103": 2.7}, "gap_eV": {"r²SCAN+rVV10": 4.43, "HSE06-D3(BJ)": 5.56}, "band_edges_from_the_vacuum_eV": {"r²SCAN+rVV10": {"highest_filled": -6.52, "lowest_empty": -2.09}, "HSE06-D3(BJ)": {"highest_filled": -7.22, "lowest_empty": -1.67}}, "dipole_e_Å": 0.0}, "the free molecule": {"bonded_neighbours_Å": {"C129": "H135 1.09, N130 1.33, C128 1.39", "N130": "C129 1.33, C131 1.33"}, "bader_charges_e": {"C129": 0.58, "N130": -1.24}, "homo_lumo_gap_eV": {"r²SCAN+rVV10": 4.56, "HSE06-D3(BJ)": 5.78}}, "the bound molecule": {"bonded_neighbours_Å": {"Zr103": "O82 2.04, O107 2.17, O114 2.17, O111 2.18, O86 2.19, O117 2.24, N130 2.48", "C129": "H135 1.08, N130 1.34, C128 1.38", "N130": "C131 1.34, C129 1.34, Zr103 2.48"}, "bader_charges_e": {"Zr103": 2.68, "C129": 0.53, "N130": -1.33, "sum over the atoms from the gas": 0.06}, "gap_eV": {"r²SCAN+rVV10": 3.54, "HSE06-D3(BJ)": 4.63}, "dipole_e_Å": 0.53}}, "vibrations": {"method": "r²SCAN+rVV10, harmonic, with imaginary wavenumbers written as negative", "moving_atoms": "C5H5NO", "zero_point_energy_less_the_reactants_eV": 0.06, "wavenumbers_per_cm": [3199, 3195, 3187, 3182, 3167, 1637, 1606, 1509, 1473, 1377, 1314, 1242, 1177, 1093, 1092, 1057, 1032, 1028, 1021, 986, 898, 776, 719, 665, 639, 523, 489, 430, 397, 382, 187, 144, 128, 75, 56, 28]}, "positions_Å": "O82 11.77 2.80 13.19; O86 8.91 3.60 13.52; Zr103 10.72 3.56 14.76; O107 9.81 1.60 14.97; O111 12.18 5.18 14.86; O114 9.65 5.42 15.10; O117 12.47 2.55 15.73; C127 9.15 3.04 19.75; C128 9.98 2.11 19.13; C129 10.42 2.36 17.84; N130 10.10 3.47 17.16; C131 9.31 4.37 17.77; C132 8.82 4.19 19.05; H133 8.78 2.87 20.75; H134 10.27 1.19 19.63; H135 11.07 1.66 17.32; H136 9.07 5.25 17.18; H137 8.19 4.95 19.49"}, "rates": {"about": "Rates are by transition-state theory, from each named method's energies on r²SCAN+rVV10's structures, with a value for each temperature. The spread is the range of the methods' logarithms. rev-vdW-DF2 and optB88-vdW are close kin, so their agreement shows little. Gases are ideal, with their translation, rigid rotation, symmetry number and spin. Calculated vibrations are r²SCAN+rVV10's harmonic ones, of the whole molecule and of the surface's light atoms that it engages. A small imaginary one counts as real, and any under 50 cm⁻¹ is raised to that. Every site is taken to cover 0.2 nm², to match the calculated one, to ignore its neighbours and to trap each molecule that strikes it while it's empty. Desorption follows from that by detailed balance. “At once” marks a constant over kT/h, about 10¹³ s⁻¹, where this theory fails and no spread is given. Tunnelling, other conformers and a weakly bound molecule's free gliding are left out, so the spread isn't the whole error. These are single steps on an ideal face, and not rates of growth.", "celsius": [150, 250, 350, 450], "gas_pressure_Pa": 10, "log10_collisions_with_a_site_per_second": [4.5, 4.4, 4.4, 4.3], "the_whole_molecule": {"vibrations": "calculated", "entropy_of_adsorption_J_per_mol_K_at_250_C_and_1_bar": -168, "desorption": {"log10_prefactor_per_second_at_250_C": 17.0, "arrhenius_activation_energy_eV_at_250_C": {"r²SCAN+rVV10": 1.12, "rev-vdW-DF2": 1.0, "optB88-vdW": 1.12, "HSE06-D3(BJ)": 1.23, "ωB97M-V": 1.12}, "log10_rate_constant_per_second": {"r²SCAN+rVV10": [3.6, 6.2, 7.9, 9.1], "rev-vdW-DF2": [5.1, 7.4, 8.9, 10.0], "optB88-vdW": [3.6, 6.2, 7.9, 9.1], "HSE06-D3(BJ)": [2.2, 5.1, 7.0, 8.3], "ωB97M-V": [3.6, 6.2, 7.9, 9.1], "spread": [2.9, 2.3, 1.9, 1.7]}}, "log10_share_of_sites_taken_if_it_did_not_react": {"r²SCAN+rVV10": [-0.1, -1.8, -3.5, -4.8], "rev-vdW-DF2": [-0.7, -3.0, -4.5, -5.6], "optB88-vdW": [-0.1, -1.8, -3.5, -4.8], "HSE06-D3(BJ)": [0.0, -0.7, -2.6, -4.0], "ωB97M-V": [-0.1, -1.7, -3.5, -4.8], "spread": [0.7, 2.3, 1.9, 1.6]}}}, "notes_on_the_results": {"doubts": ["Every OH bridges two Zr, whereas half of those on the like face of HfO₂ are terminal, so the two differ in their sites as well as their cation.", "The face has rearranged under the bound molecule, in that 1 of its Zr–O bonds parted. The binding includes that, and no barrier to it was searched for."]}, "run_times": ["placing of the adsorbate's starts, by geometry alone: 3 s on 4 vCPUs (Intel Xeon).", "relaxations with a learned potential, and not DFT, 2 runs (137 atoms): 3 to 38 s each on one shared H100.", "anneals by molecular dynamics, and relaxations with a learned potential, and not DFT (137 atoms): 44 s on one shared H100.", "search for poses with the learned potential PET-MAD-S 1.6.0 and D3 (137 atoms): 2,518 s on 16 vCPUs (AMD EPYC).", "r²SCAN+rVV10 relaxation, with the learned potential PET-MAD choosing the steps, 8 runs (126 to 137 atoms): 39 to 71 s each on 16 vCPUs (AMD EPYC).", "r²SCAN+rVV10 single point, with a search for lower electronic states, 3 runs (126 to 137 atoms): 86 to 182 s each on 16 vCPUs (AMD EPYC).", "r²SCAN+rVV10 relaxation of a molecule in the DFT code, with the learned potential PET-MAD choosing the steps (11 atoms): 21 s on 8 vCPUs (AMD EPYC).", "r²SCAN+rVV10 single point of a molecule in the DFT code, with a search for lower electronic states (11 atoms): 37 s on 8 vCPUs (AMD EPYC).", "r²SCAN+rVV10 force constants by finite differences in the DFT code, 2 runs (126 to 137 atoms): 77 to 858 s each on 16 vCPUs (AMD EPYC).", "r²SCAN+rVV10 force constants by finite differences in the DFT code (11 atoms): 182 s on 8 vCPUs (AMD EPYC).", "rev-vdW-DF2 single point, with a search for lower electronic states, 2 runs (126 to 137 atoms): 44 to 52 s each on 16 vCPUs (AMD EPYC).", "optB88-vdW single point, with a search for lower electronic states, 2 runs (126 to 137 atoms): 51 to 58 s each on 16 vCPUs (AMD EPYC).", "HSE06-D3(BJ) single point, with a search for lower electronic states, 2 runs (126 to 137 atoms): 18 to 20 s each on one H200.", "ωB97M-V single point, with a search for lower electronic states, 2 runs (126 to 137 atoms): 49 to 53 s each on one H200.", "rev-vdW-DF2 single point of a molecule in the DFT code, with a search for lower electronic states (11 atoms): 18 s on 8 vCPUs (AMD EPYC).", "optB88-vdW single point of a molecule in the DFT code, with a search for lower electronic states (11 atoms): 22 s on 8 vCPUs (AMD EPYC).", "HSE06-D3(BJ) single point of a molecule in the DFT code, with a search for lower electronic states (11 atoms): 22 s on 8 vCPUs (AMD EPYC).", "ωB97M-V single point of a molecule in the DFT code, with a search for lower electronic states (11 atoms): 49 s on 8 vCPUs (AMD EPYC)."]}